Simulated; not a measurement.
{"formula": "Ca4HfNb3N8", "space_group": "R-3m", "property": "electric field gradients and quadrupole couplings", "method": {"name": "r²SCAN", "program": "dft", "known_error": "In our tests on 74 crystals, 83 quadrupole couplings of various elements lay typically 10% from the measured ones, and within 25% four times in five, though small ones can be far off."}, "notes": ["The gradients are for atoms at rest. Vzz is the tensor's principal value of largest size. A coupling is the size of eQVzz/h, for the isotope's tabulated quadrupole moment Q (Stone, IAEA, INDC(NDS)-0833, 2021). A site's number counts its element's sites in the structure's order.", "Spin–orbit coupling is left out, which can move the gradients at and beside Hf. In our tests it moved some heavy elements' by next to nothing, and Bi's in Bi₂Se₃ by over half."], "caution": "Some of these results are doubtful; see the notes after them.", "values": {"sites": {"Ca1": {"Vzz_1e21_V_per_m2": -2.76, "asymmetry": 0.0, "isotope": "43Ca", "quadrupole_coupling_size_MHz": 2.72, "highest_NQR_line_MHz": 0.584}, "Ca2": {"Vzz_1e21_V_per_m2": -2.59, "asymmetry": 0.07, "isotope": "43Ca", "quadrupole_coupling_size_MHz": 2.56, "highest_NQR_line_MHz": 0.547}, "Hf": {"Vzz_1e21_V_per_m2": 2.13, "asymmetry": 0.0, "isotope": "177Hf", "quadrupole_coupling_size_MHz": 173, "highest_NQR_line_MHz": 37.1}, "Nb": {"Vzz_1e21_V_per_m2": 2.14, "asymmetry": 0.59, "Vzz_axis": "at right angles to c", "isotope": "93Nb", "quadrupole_coupling_size_MHz": 16.6, "highest_NQR_line_MHz": 2.68}, "N1": {"Vzz_1e21_V_per_m2": -0.48, "asymmetry": 0.0, "isotope": "14N", "quadrupole_coupling_size_MHz": 0.236, "highest_NQR_line_MHz": 0.177}, "N2": {"Vzz_1e21_V_per_m2": -0.46, "asymmetry": 0.67, "isotope": "14N", "quadrupole_coupling_size_MHz": 0.23, "highest_NQR_line_MHz": 0.211}}}, "structure": {"cell": {"a": 6.397, "c": 16.655}, "sites": [["Ca", "3a", 0, 0, 0], ["Ca", "9e", 0.5, 0, 0], ["Hf", "3b", 0, 0, 0.5], ["Nb", "9d", 0.5, 0, 0.5], ["N", "6c", 0, 0, 0.2383], ["N", "18h", 0.1646, 0.8354, 0.0956]], "relaxed_in": "r²SCAN", "starting_structure": "a calculated one from the Alexandria database"}, "ground_state": {"method": "r²SCAN", "program": "dft", "energy_above_hull_meV_per_atom": 19, "magnetic_order": "none"}, "notes_on_the_results": {"notes": ["At Nb, a coarser mesh of k-points changes the gradient by 6%.", "By Löwdin's projections, Nb's d orbitals hold 3.56 electrons, and dxy + dx²−y² − (dxz + dyz)/2 − dz² is +0.08, with z along the axis of Vzz. These counts move charge from anions to cations, so they compare only between sites with like neighbours, and to about 0.03 electron. A positive imbalance makes Vzz more positive, but uneven p orbitals, which aren't counted, often outweigh it.", "At Ca1, Ca2, Hf, N1 and N2, a coarser mesh of k-points may change the gradient by up to a quarter, or by 0.04 × 10²¹ V/m² where it is small."]}, "run_times": {"this_property": ["r²SCAN single point with electric field gradients (16 atoms, 1,024 k-points): 12 s on 16 vCPUs (AMD EPYC).", "r²SCAN single point with electric field gradients (16 atoms, 448 k-points): 16 s on 4 vCPUs (AMD EPYC).", "r²SCAN single point (16 atoms, 11×11×11 k-mesh): 23 s on 16 vCPUs (AMD EPYC).", "Together these used 10 vCPU-minutes."]}}